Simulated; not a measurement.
{"formula": "YIr2", "space_group": "P6_3/mmc", "property": "Bader charges", "method": {"name": "r²SCAN, with Bader's analysis of the density", "program": "our DFT code", "known_error": "In our tests on over 100 crystals, our DFT code's and VASP's mean charges of an element differed by 0.01 e in the median, and by about 0.3 e at most, in perchlorates, where our DFT code's match a calculation with all the electrons."}, "notes": ["Sites are numbered by element in the order of the structure's list, and are given only where an element's atoms differ by 0.05 e or more.", "A Bader charge is not an oxidation state: in a salt it's usually smaller, and in an alloy it also counts how the atoms share the space.", "Our own script averages the atoms' charges, and gives any maximum of the density on a bond between two like atoms of a non-metal or metalloid to those atoms.", "Electrons between the atoms, as in an electride, count as an atom's unless the density has a maximum there.", "The values leave out spin–orbit coupling."], "structure": {"cell": {"a": 5.332, "c": 8.679}, "sites": [["Y", "4f", "1/3", "2/3", 0.0677], ["Ir", "2a", 0, 0, 0], ["Ir", "6h", 0.8302, 0.6604, 0.25]], "relaxed_in": "r²SCAN", "starting_structure": "a calculated one from the Alexandria database"}, "values": {"mean_charges_e": {"Y": 1.72, "Ir": -0.86}, "charges_of_unlike_sites_e": {"Ir1": -0.76, "Ir2": -0.9}, "mean_basin_volumes_Å3": {"Y": 13.9, "Ir": 19.8}}, "ground_state": {"method": "r²SCAN", "program": "our DFT code", "energy_above_hull_meV_per_atom": 0, "magnetic_order": "none"}, "run_times": {"this_property": ["Our DFT code, r²SCAN single point with Bader charges (12 atoms, 600 k-points): 27 s on 4 vCPUs (AMD EPYC)."]}}